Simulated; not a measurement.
{"formula": "Cu3Zn", "space_group": "I4/mmm", "property": "optical response and colour of a metal", "method": {"name": "r²SCAN", "program": "dft", "known_error": "In our tests on 21 metals, its reflectance near 633 nm missed the measured one by 4 percentage points in the median, but by 19 to 28 in copper, TiN and AuAl₂, and in an earlier test by 38 in VN."}, "notes": ["The spectrum is that of independent particles, without local fields or spin–orbit coupling. The free electrons' damping isn't calculated, but taken as 0.1 eV. The transitions between bands are smeared by 0.1 eV, and their lifetimes, which would smooth peaks and dips, are left out.", "A reflectance is a flat surface's at normal incidence, and the colour is that of its mirror reflection in daylight. They and ε are means over polarisations. The film is free-standing and has that mean ε, and the sunlight is AM1.5G. The sphere is far smaller than the wavelength, and a value for a range is a mean over photon energy.", "r²SCAN puts the filled d bands of Cu too high, so any transitions from them begin too low, in a true metal by some tenths of an eV.", "The lowest plasmon is taken as the first energy at which ε₁ rises through zero with an ε₂ under 2, or under 5 if that zero is sharp. The strongest peak of energy loss can lie far higher. Over 8 eV ε₁ often grazes zero, so the plasmon can be many eV wide, and another zero could have counted. Its energy hasn't been tested against measurement."], "values": {"unscreened_plasma_energy_of_free_electrons_eV": 8.24, "least_unscreened_plasma_energy_over_polarisations_eV": 7.37, "polarisation_of_plasmon_and_onset": "across c", "lowest_plasmon_eV": 10.35, "interband_onset_eV": null, "reflectance_percent": {"450 nm": 51, "550 nm": 78, "633 nm": 91, "650 nm": 93}, "permittivity_at_633_nm": {"ε1": -16, "ε2": 3.1}, "interband_ε2": {"0.5 eV": 161, "0.75 eV": 44, "1 eV": 12, "1.25 eV": 5.4, "1.5 eV": 3.0, "2 eV": 2.5, "3 eV": 7.1, "5 eV": 6.0}, "plasmonic_quality_−ε1/ε2_at_633_nm": 5.0, "colour_CIELAB": {"L*": 91, "a*": 2, "b*": 23, "C*": 23}, "sunlight_absorbed_by_an_opaque_piece_percent": 16, "daylight_through_a_10_nm_film_percent": 51, "width_of_hyperbolic_range_eV": 0.0, "absorption_of_a_small_sphere_in_water_um2_per_um3": {"400 to 700 nm": 29, "700 to 1350 nm": 0.62}, "mean_interband_ε2_from_800_to_2500_nm": 35}, "structure": {"cell": {"a": 3.619, "c": 14.549}, "sites": [["Cu", "4c", 0, 0.5, 0], ["Cu", "4d", 0, 0.5, 0.25], ["Cu", "4e", 0, 0, 0.1233], ["Zn", "4e", 0, 0, 0.3736]], "relaxed_in": "r²SCAN", "starting_structure": "a calculated one from the Alexandria database"}, "ground_state": {"method": "r²SCAN", "program": "dft", "energy_above_hull_meV_per_atom": 0, "magnetic_order": "none"}, "notes_on_the_results": {"notes": ["The free electrons' plasma energy is 8.24 eV (8.6 across c and 7.4 along c). The plasmon is given for light polarised across c, where the crystal conducts best. With the transitions between bands, the lowest plasmon lies at 10.35 eV, where that polarisation's ε₁ rises through zero and ε₂, with the free electrons' part, is 1.7.", "Up to 8 eV, the mean ε₂ of the transitions between bands has a local peak of 8.1 at 3.5 eV. For light polarised across c, the ε₂ of the transitions between bands is already over 1 at 0.3 eV, the lowest energy that is looked at, so no onset is given. A clear window, in which it stays under 1 just above the plasmon, is looked for only where the plasmon lies under 5 eV.", "Between 0.5 and 5 eV, a small sphere of it in water absorbs with its most prominent peak at 2.74 eV, where its cross-section for each volume is 48 μm² per μm³ and ε is −3.9 + 5.8i for the polarisation that absorbs most. By 5 eV that cross-section has risen further, to 88. The sphere's plasmon needs ε₁ near −3.5 and a small ε₂."]}, "run_times": {"this_property": ["r²SCAN single point with independent-particle optics (8 atoms, 576 k-points, 104 bands, k·p interpolation between the k-points): 58 s on 4 vCPUs (AMD EPYC)."]}}